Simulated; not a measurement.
{"formula": "NaBiCrMoO8", "space_group": "I-4", "property": "refractive index and optical absorption", "method": {"name": "r²SCAN by independent particles, moved to HSE06's gap, without excitons, local fields, phonons or spin–orbit coupling", "program": "dft", "known_error": "In our tests on 54 crystals with direct gaps over 1.2 eV, it missed the refractive index measured below the gap by 3% on average, while Abbe numbers were about a quarter too high, and absorption near the edge was often only half the measured."}, "notes": ["If p, d or f levels of Bi form a band edge, spin–orbit coupling mixes them, which can brighten a weak or forbidden transition, though not one that parity forbids, and can shrink the spread between polarisations.", "The chromate ion also absorbs light below this gap, by an excitation within the ion, so the gap is no edge of absorption. The onsets and the Abbe number are then too high, and the index too low.", "The onsets share the error of HSE06's gap. We have no test on chromates, and in our tests on 35 oxides of other early transition metals with wide gaps, HSE06 lay 1.0 eV above the measured edge of absorption on average.", "Coordinates of k are in the reciprocal axes of the conventional cell.", "The remaining notes are on the crystal's structure and ground state.", "With spin–orbit coupling a gap in r²SCAN is usually too narrow, so it needn't be nearer the real one than the gap without."], "caution": "Some of these results are doubtful; see the notes after them.", "values": {"refractive_index_at_long_wavelengths": 2.32, "electronic_permittivity": 5.4, "refractive_index_at_589_nm": 2.47, "refractive_index_at_589_nm_by_polarisation": {"across c": 2.53, "along c": 2.34}, "birefringence_at_long_wavelengths": 0.124, "birefringence_at_589_nm": 0.187, "abbe_number": 10, "onset_of_direct_absorption_at_1_per_μm_eV": 3.15, "onset_above_band_gap_eV": 0.15, "onset_of_direct_absorption_at_10_per_μm_eV": 3.18, "direct_absorption_at_589_nm_per_μm": 0, "efficiency_of_an_ideal_solar_cell_0.5_μm_thick_by_direct_absorption_percent": 2.9}, "structure": {"cell": {"a": 5.158, "c": 11.635}, "sites": [["Na", "2a", 0, 0, 0], ["Bi", "2c", 0, 0.5, 0.25], ["Cr", "2d", 0, 0.5, 0.75], ["Mo", "2b", 0, 0, 0.5], ["O", "8g", 0.1343, 0.2536, 0.416], ["O", "8g", 0.1421, 0.7273, 0.8274]], "relaxed_in": "r²SCAN", "starting_structure": "a calculated one from the Open Quantum Materials Database"}, "ground_state": {"method": "r²SCAN", "program": "dft", "energy_above_hull_meV_per_atom": 6, "magnetic_order": "none"}, "notes_on_the_results": {"notes": ["Every transition is moved up by 0.90 eV, which makes the least direct gap 3.15 eV, as in HSE06. The band gap in HSE06 is 3.00 eV, and without phonons nothing is absorbed between the two.", "The transition across r²SCAN's least direct gap, at the zone-boundary point k = (0.5, 0, 0.5), is weak: its Kane energy 2|p|²/m is 0.81 eV, as a mean over polarisations (1.2 across c and 0.00 along c). No transition at that point up to 3.0 eV higher has a mean Kane energy of 1 eV. But absorption is strong just above that gap, so the transition across the least direct gap doesn't describe the edge.", "Some polarisation reaches 1 per μm at 3.15 eV, and at 3.27 eV all of them do, a spread of 0.12 eV. By axis, it is first reached at 3.15 eV across c and 3.27 eV along c.", "Up to 10 eV, the mean ε₂, smoothed by 0.1 eV, has peaks of 3.9 at 3.4 eV, 4.1 at 4.2 eV, 6.8 at 5.9 eV and 6.7 at 7.9 eV.", "Sunlight (AM1.5G) offers 1.8 mA/cm² above the band gap of 3.00 eV, of which a film 500 nm thick on a mirror, with no reflection at its front, absorbs 1.2 by direct transitions. With only the radiative loss of a perfect absorber with that gap, a film's efficiency would be 2.9%.", "Spin–orbit coupling, which is left out, narrows the least direct gap by 0.12 eV, and may move the onsets by as much.", "The remaining notes are on the crystal's structure and ground state.", "Without spin–orbit coupling, a wide gap in r²SCAN of an oxide of Bi is typically within about 10% of the measured edge of absorption."]}, "run_times": {"this_property": ["HSE06 single point with band energies (12 atoms, 75 k-points, bands at 5 k-points): 28 s on 16 vCPUs (Intel Xeon).", "r²SCAN single point with independent-particle optics (12 atoms, 128 k-points, 95 bands, k·p interpolation between the k-points): 68 s on 4 vCPUs (Intel Xeon).", "r²SCAN single point with independent-particle optics (12 atoms, 128 k-points, 1 k-point for the optics, 28 empty bands): 24 s on 4 vCPUs (Intel Xeon).", "Together these used 14 vCPU-minutes."]}}